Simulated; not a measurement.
{"step": "AlH2(acac)* → AlH(acac)* + H*", "abbreviations": {"acac": "acetylacetonate, C5H7O2"}, "face": "NiAl(100)", "about": "Part of a network of reactions for the thermal atomic layer deposition of NiAl on itself. The slab was cut from the crystal at rev-vdW-DF2's lattice (a = 2.881 Å), and is 8.6 Å thick, with its lowest 57% of atoms held and Al outermost. In rev-vdW-DF2 its surface energy is 26% above that of the lowest face that was tried, (110), at chemical potentials midway between those of the film's equilibria with its two neighbouring solids. In rev-vdW-DF2's tests of this slab with Cl, CO and an adatom, a finer k-mesh than the energies' moved an energy of adsorption by up to 0.02 eV (1.4%), a wider cell (where the site was the same) by 0.007 eV (0.4%), and more held layers by 0.03 eV (1.9%), where the percentages are of those energies' mean size.", "method": "Plane-wave PAW DFT in our DFT code. rev-vdW-DF2 made the structures and vibrations, from starts that learned potentials proposed, and r²SCAN+rVV10, optB88-vdW and RPBE are single points on those structures. optB88-vdW is close kin to rev-vdW-DF2, so their agreement shows little, and RPBE has no dispersion, so it binds large fragments too weakly. A star marks what is adsorbed. Each fragment is alone in its cell on a clean face, where a film that grows is crowded and rough. Energies are electronic, with no zero-point energy unless they say so. The slab is Al48Ni36, with its lowest 48 atoms held, in a cell of 1.00 nm² by 27.5 Å, with a dipole correction. Its k-mesh is 2×2 shifted for structures and 3×3 shifted for energies, which are extrapolated from a Gaussian smearing of 0.2 eV. Each energy had a search for lower electronic states. rev-vdW-DF2's also tested for a magnet, and the other methods have spin only where it found one. Wavenumbers are with the slab held still, so by the reduced mass the stretch of a bond to one of its atoms is too low, by up to about half where that atom is much the lighter. Reactants and products are each at their lowest found, and apart, from runs that aren't among those timed here. Free molecules and solids were relaxed in rev-vdW-DF2 too, in cells and meshes of their own, and each method has one cutoff for them and the slab. Atoms count as bonded within 1.22 times the sum of their covalent radii plus 0.1 Å, and hollows of different stacking aren't told apart.", "search": "The learned potential PET-MAD began 18 scans and 40 guesses with the bonds half made, and refined the lowest, which it also tried at 24 other places. Another learned potential climbed from 32 copies of the lowest tops. DFT tried 2 of the lowest paths, and a lower one may exist. Moves between sites and conformers are taken to be faster than the step. One calculator jumped between all these structures, which is the likely cause of any warning on its trajectory's energy.", "known_errors": ["Against 15 barriers of small molecules on Ru, Rh, Ir and NiAl, derived from measurements (three are those of functionals that match molecular beams, one of them RPBE), the mean absolute error was 0.41 eV (46% of the mean size) in rev-vdW-DF2, 0.50 (55%) in r²SCAN+rVV10, 0.35 (39%) in optB88-vdW and 0.16 (18%) in RPBE. On average rev-vdW-DF2 put the 7 from the gas 0.56 eV (77%) too low, the 5 splittings on the surface 0.29 eV (31%) too low and the 3 recombinations 0.28 eV (22%) too high. In rev-vdW-DF2, 29 differences between them of over 0.2 eV (0.87 on average) were 58% off, and 86% had the right sign. So rev-vdW-DF2 missed our pass mark (0.2 eV and 25%, with differences under 50% off and 85% right in sign). RPBE met it. Trends between faces are barely tested. No measured case had a halogen, a precursor or a large ligand, or was on Mo or a silicide.", "In all 26 whole reactions that were checked against tabulated enthalpies (of metal halides, carbonyls and RuO₄), all four methods put the way from the gaseous precursor to the film too far uphill, by a mean 1.6 to 1.9 eV a molecule (47% to 57% of the mean size). Their spread doesn't show this error, and how it's shared among the steps is unknown.", "A random 162 steps were searched again on PET-MAD alone, about three times as hard and from another seed. In rev-vdW-DF2 its top was over 0.1 eV lower (about 14% of a typical barrier) in 24, and that much higher in 11. Only 10 of the lower ones were converged saddles that lead to the products, and those were at most 0.5 eV lower.", "As a test of the program alone, VASP made r²SCAN+rVV10 single points on the same structures for 1099 steps of smaller fragments without spin. Its barriers differed from our DFT code's by a mean 0.004 eV (0.6% of their mean size), and by at most 0.03."], "outcome": "The top is a saddle that was converged on DFT's forces, with a negative curvature along its mode. DFT relaxations from its two sides gave the structures before and after it. Those could stop at 0.05 eV/Å, so either may be a shelf and no true minimum. The Al–H distance is already 2.06 Å in the minimum before this saddle, as such a bond is stretched in the reactant too.", "top_above_the_reactants_eV": {"rev-vdW-DF2": 0.33, "r²SCAN+rVV10": 0.39, "optB88-vdW": 0.32, "RPBE": 0.33, "range": "0.07 eV, 20% of their mean size (0.07 eV without RPBE)"}, "top_above_the_free_molecule_eV": {"rev-vdW-DF2": -3.35, "r²SCAN+rVV10": -3.64, "optB88-vdW": -3.46, "RPBE": -1.66, "range": "1.98 eV, 65% of their mean size (0.29 eV without RPBE)", "signs": "agree"}, "reaction_energy_eV": {"rev-vdW-DF2": 0.02, "r²SCAN+rVV10": 0.05, "optB88-vdW": -0.01, "RPBE": -0.01, "range": "0.06 eV, of values near zero (0.06 eV without RPBE)", "signs": "too near zero to tell"}, "rates": {"about": "By transition-state theory, at kT/h over the highest in free energy of the top and the two sides, with no tunnelling, diffusion or count of equivalent paths. Where two fragments meet, a constant is per site, and is to be multiplied by both coverages. The adsorbate's atoms vibrate harmonically on a rigid slab, with imaginary modes and those under 50 cm⁻¹ raised to that, which understates the entropy of what is loosely bound.", "°C": [200, 300, 400], "forward": {"rev-vdW-DF2_zero_point_change_to_the_top_eV": -0.05, "rev-vdW-DF2_prefactor_over_the_top_at_300_°C_per_s": "1.0e+13", "log10_rate_constant_per_s": {"rev-vdW-DF2": [10.0, 10.6, 11.0], "r²SCAN+rVV10": [9.4, 10.1, 10.5], "optB88-vdW": [10.1, 10.7, 11.1], "RPBE": [10.0, 10.6, 11.0], "range": [0.7, 0.6, 0.6], "range_without_RPBE": [0.7, 0.6, 0.6]}}, "backward": {"rev-vdW-DF2_zero_point_change_to_the_top_eV": -0.04, "rev-vdW-DF2_prefactor_over_the_top_at_300_°C_per_s": "7.2e+12", "log10_rate_constant_per_s": {"rev-vdW-DF2": [10.0, 10.5, 10.9], "r²SCAN+rVV10": [9.7, 10.3, 10.7], "optB88-vdW": [9.8, 10.4, 10.8], "RPBE": [9.7, 10.3, 10.7], "range": [0.3, 0.2, 0.2], "range_without_RPBE": [0.3, 0.2, 0.2]}}, "from_the_gas": {"about": "Of an ideal gas that is trapped at every collision, and then either leaves or takes this step, on 15 sites a nm².", "collisions_per_site_and_s_at_10_Pa": [7100.0, 6500.0, 6000.0], "log10_chance_per_collision": {"rev-vdW-DF2": [0.0, 0.0, 0.0], "r²SCAN+rVV10": [0.0, 0.0, 0.0], "optB88-vdW": [0.0, 0.0, 0.0], "RPBE": [0.0, 0.0, 0.0], "range": [0.0, 0.0, 0.0], "range_without_RPBE": [0.0, 0.0, 0.0]}}}, "in_rev-vdW-DF2": {"apart": {"AlH2(acac)*": "Al to 4 Al; O to 1 Al (×2); C to 1 Al; H to 1 Al", "AlH(acac)*": "Al to 3 Al; C to 1 Al; O to 1 Al (×2)", "H*": "H to 1 Al"}, "along_the_path": {"before": {"eV_against_the_top_on_the_structures_mesh": -0.32, "parting_Al1–H17_Å": 2.06, "bonded": "Al to 4 Al; C to 1 Al; O to 1 Al (×2); H to 1 Al"}, "top": {"eV_against_the_top_on_the_structures_mesh": 0.0, "parting_Al1–H17_Å": 3.55, "bonded": "Al to 2 Al; C to 1 Al; O to 1 Al (×2); H to 1 Al"}, "after": {"eV_against_the_top_on_the_structures_mesh": -0.02, "parting_Al1–H17_Å": 3.86, "bonded": "Al to 2 Al; C to 1 Al; O to 1 Al (×2); H to 2 Al"}}, "at_the_top": {"bonds_to_the_slab_Å": {"Al1–Al(s)": [2.75, 2.84], "C6–Al(s)": [2.13], "O7–Al(s)": [1.84], "O15–Al(s)": [1.89], "H17–Al(s)": [1.7]}, "own_bonds_Å": {"C2–C6": 1.52, "Al1–O7": 1.87, "C6–O7": 1.5, "C6–C8": 1.48, "C8–C10": 1.36, "C10–C11": 1.49, "Al1–O15": 1.94, "C10–O15": 1.41, "Al1–H16": 1.59}, "bader_charge_e": -2.42, "bader_charges_e": {"Al1": 1.62, "C2": 0.03, "C6": -0.12, "O7": -1.43, "C8": -0.08, "C10": 0.38, "C11": 0.03, "O15": -1.44}, "work_function_eV": {"clean": 4.22, "with_it": 3.92}, "largest_move_of_a_slab_atom_Å": 0.25, "wavenumbers_cm-1": "338i 85 92 116 143 186 189 224 231 251 260 269 316 357 383 412 464 499 508 556 585 591 602 707 733 828 850 920 988 1003 1011 1052 1138 1160 1275 1347 1357 1390 1405 1413 1418 1436 1582 1841 2893 2902 2960 2966 2995 3028 3056", "structure_Å": "Al1 0.00 0.00 2.23; C2 -0.36 -3.79 3.01; H3 -0.10 -3.24 3.94; H4 -1.05 -4.61 3.27; H5 0.56 -4.23 2.61; C6 -0.99 -2.86 1.98; O7 0.02 -1.79 1.69; C8 -2.24 -2.26 2.49; H9 -2.89 -2.94 3.06; C10 -2.65 -0.96 2.45; C11 -3.82 -0.40 3.19; H12 -4.41 -1.20 3.66; H13 -3.46 0.29 3.97; H14 -4.47 0.18 2.52; O15 -1.89 0.02 1.78; H16 0.01 0.21 3.81; H17 -1.52 3.09 1.34; Al(s) 0.24 -1.57 -0.13; Al(s) 1.65 0.85 0.21; Al(s) -1.37 -3.81 0.11; Al(s) -2.23 0.12 -0.07; Al(s) -0.65 2.54 -0.02"}}, "notes": ["No barrier was sought between the gas and its adsorbed state."], "doubts": ["Some of these results are doubtful; see the notes after them."], "notes_on_the_results": {"doubts": ["AlH2(acac)* is 0.28 eV higher in rev-vdW-DF2 in the lowest pose found with no bond past the usual limit."]}, "run_times": ["a search for a fragment's poses with the learned potential PET-MAD (101 atoms): 749 s on 16 vCPUs (AMD EPYC).", "a search for a step's saddles with the learned potential PET-MAD (101 atoms): 1,683 s on 16 vCPUs (Intel Xeon).", "rev-vdW-DF2 search for a saddle and its ends in our DFT code, with the learned potential PET-MAD choosing the steps, 3 runs (101 atoms): 314 to 532 s each on 16 vCPUs (AMD EPYC, Intel Xeon).", "rev-vdW-DF2 relaxation of a slab in our DFT code (84 atoms): 53 s on 16 vCPUs (Intel Xeon).", "rev-vdW-DF2 single point on a slab in our DFT code, with a search for lower electronic states, 3 runs (84 to 101 atoms): 37 to 621 s each on 16 vCPUs (AMD EPYC, Intel Xeon).", "r²SCAN+rVV10 single point on a slab in our DFT code, with a search for lower electronic states, 2 runs (84 to 101 atoms): 130 to 169 s each on 16 vCPUs (AMD EPYC).", "optB88-vdW single point on a slab in our DFT code, with a search for lower electronic states, 2 runs (84 to 101 atoms): 73 to 162 s each on 16 vCPUs (Intel Xeon).", "RPBE single point on a slab in our DFT code, with a search for lower electronic states, 2 runs (84 to 101 atoms): 44 to 131 s each on 16 vCPUs (Intel Xeon).", "searches for saddles and their ends with a learned potential, and not DFT (101 atoms): 7 s on one shared H100.", "rev-vdW-DF2 force constants of an adsorbate by finite differences in our DFT code, 3 runs (101 atoms): 457 to 1,222 s each on 16 vCPUs (AMD EPYC, Intel Xeon)."]}